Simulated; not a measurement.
{"formula": "Cr3N2", "space_group": "I4/mmm", "property": "magnetic ground state among collinear orders", "method": {"name": "r²SCAN", "program": "dft", "known_error": "On metals of V to Ni other than oxides and halides in our tests, it told rightly whether a magnet has a net moment or is an antiferromagnet in 82 of 96, made strong magnets' net moments 14% too large on average, and gave moments to 13 of 22 that have no magnetic order. Its competing phases and elements may have used any of our builds. Put on one zero, their energies agreed within 0.13 meV per atom in nine of ten, but about one magnetic run in fifty ended in another state."}, "notes": ["The moments are spins alone, and a site's is that within a sphere whose radius is about 0.4 of its atom's shortest bond.", "A label such as Cr1 counts that element's sites, in the structure's order.", "Moments that are too large can reverse the polarisation's sign, as they do in iron.", "In our tests r²SCAN made most magnetic metals' net moments too large, a few by over half. A weak moment can be several times too large, and even a large one may not be real.", "r²SCAN puts the magnetic metals Cr, Fe and Co too low in energy beside many of their compounds, so this crystal's energy above the hull may be too high."], "caution": "Some of these results are doubtful; see the notes after them.", "structure": {"cell": {"a": 2.926, "c": 11.628}, "sites": [["Cr", "2a", 0, 0, 0], ["Cr", "4e", 0, 0, 0.3431], ["N", "4e", 0, 0, 0.1688]], "relaxed_in": "r²SCAN", "starting_structure": "a calculated one from the Alexandria database"}, "values": {"magnetic_order": "ferrimagnetic", "kind_of_order_is_decided_in_this_method": true, "net_moment_μB_per_formula_unit": 2.04, "magnetisation_T": 0.48, "site_moments_μB": {"Cr1": -2.37, "Cr2": 2.17}, "spin_polarisation_at_fermi_level_percent": -26, "list_of_orders": [{"order": "the ground state's order (spins opposed in all of the Cr1–Cr2 pairs at 2.76 Å, none of the Cr2–Cr2 pairs at 3.00 Å, all of the Cr1–Cr2 pairs at 3.99 Å and none of the Cr2–Cr2 pairs at 4.14 Å)", "energy_meV_per_magnetic_atom": 0}, {"order": "spins opposed in all of the Cr1–Cr2 pairs at 2.76 Å, all of the Cr2–Cr2 pairs at 3.00 Å, none of the Cr1–Cr2 pairs at 3.99 Å and none of the Cr2–Cr2 pairs at 4.14 Å", "energy_meV_per_magnetic_atom": 61}, {"order": "spins opposed in half of the Cr1–Cr2 pairs at 2.76 Å, half of the Cr2–Cr2 pairs at 3.00 Å, all of the Cr1–Cr2 pairs at 3.99 Å and none of the Cr2–Cr2 pairs at 4.14 Å", "energy_meV_per_magnetic_atom": 119}, {"order": "spins opposed in half of the Cr1–Cr2 pairs at 2.76 Å, half of the Cr2–Cr2 pairs at 3.00 Å, all of the Cr1–Cr2 pairs at 3.99 Å and all of the Cr2–Cr2 pairs at 4.14 Å", "energy_meV_per_magnetic_atom": 155}]}, "ground_state": {"method": "r²SCAN", "program": "dft", "energy_above_hull_meV_per_atom": 83}, "notes_on_the_results": {"notes": ["By their coarse meshes of k-points, the list's energies can be several meV off.", "The polarisation is averaged over about 0.1 eV, and is negative since it favours the minority spin.", "Spins are opposed in all of the Cr1–Cr2 pairs at 2.76 Å and in none of the Cr1–Cr1 pairs at 2.93 Å. The pairs that N bridges at over 140° are Cr–N–Cr at 3.99 Å (180°), all opposed; and Cr–N–Cr at 4.14 Å (172°), all parallel.", "This is the lowest state found from 11 collinear starts. The list's distances and energies, per Cr, are from rougher runs with fewer k-points, on the structure relaxed from parallel spins. Some spins of a parallel start turned over by themselves, so there is no relaxed parallel state to compare with. The list leaves out further states, from +172 up."]}}